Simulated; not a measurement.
{"formula": "MgB2C2", "space_group": "Pnnm", "property": "quasiparticle band gap", "method": {"name": "G₀W₀ from r²SCAN, without phonons or spin–orbit coupling", "program": "dft", "known_error": "In our tests on 44 semiconductors without heavy atoms, none an oxide, G₀W₀ from r²SCAN missed the measured band gap by 0.15 eV on average, and was more often too wide."}, "notes": ["The DFT code gives the quasiparticle levels, and our own scripts extrapolate them in plane waves and k-points and interpolate them onto a denser mesh of k-points.", "Coordinates of k are in the reciprocal axes of the conventional cell."], "structure": {"cell": {"a": 4.616, "b": 7.204, "c": 2.766}, "sites": [["Mg", "2a", 0, 0, 0], ["B", "4g", 0.3819, 0.23, 0], ["C", "4g", 0.2869, 0.7205, 0]], "relaxed_in": "r²SCAN", "starting_structure": "a calculated one from the Materials Project"}, "values": {"band_gap_eV": 2.41, "gap_type": "indirect", "valence_top_at": "Γ", "conduction_bottom_at": "near k = (0, 0, 0.25)", "least_direct_gap_eV": 2.8, "least_direct_gap_at": "Γ", "numerical_error_eV": 0.07, "quasiparticle_weight_at_valence_top": 0.78, "quasiparticle_weight_at_conduction_bottom": 0.79, "gap_between_the_same_states_in_r²SCAN_eV": 1.58, "gap_between_the_same_states_with_bare_exchange_eV": 7.9}, "ground_state": {"method": "r²SCAN", "program": "dft", "energy_above_hull_meV_per_atom": 0, "band_gap_eV": 1.58, "magnetic_order": "none"}, "notes_on_the_results": {"notes": ["On 72 k-points, with the screening and the empty bands cut off at 100 eV, G₀W₀'s gap is an unconverged 2.07 eV. Extrapolating the mesh, from 36 and 72 points, changes that by 0.00 eV. Extrapolating the basis, by runs with harder PAW files and cutoffs of up to 400 eV on a coarser mesh, and by a remainder that is fitted to higher cutoffs in small cells, changes it by +0.35 eV. An edge lies between the mesh's points, where the correction is interpolated. The numerical error is about ±0.07 eV, mostly from the basis."]}, "run_times": {"this_property": ["G₀W₀@r²SCAN quasiparticle energies with their ground state, 6 runs (10 atoms): from 7 s (6 k-points, 233 bands, 100 eV screening cutoff) to 44 s (6 k-points, 1,695 bands, 400 eV screening cutoff) on 4 vCPUs (Intel Xeon), summing to 1.8 min.", "r²SCAN single point with band energies (10 atoms, 96 k-points, bands at 24 k-points): 5 s on 4 vCPUs (Intel Xeon).", "Together these used 7.7 vCPU-minutes."]}}